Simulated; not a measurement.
{"formula": "La3SnN2", "space_group": "Pmmn", "property": "electric field gradients and quadrupole couplings", "method": {"name": "r²SCAN+rVV10", "program": "dft", "known_error": "In our tests on 74 crystals, 83 quadrupole couplings of various elements lay typically 10% from the measured ones, and within 25% four times in five, though small ones can be far off."}, "notes": ["The gradients are for atoms at rest. Vzz is the tensor's principal value of largest size. A coupling is the size of eQVzz/h, for the isotope's tabulated quadrupole moment Q (Stone, IAEA, INDC(NDS)-0833, 2021). A site's number counts its element's sites in the structure's order.", "Spin–orbit coupling is left out, which can move the gradients at and beside Sn. In our tests it moved some heavy elements' by next to nothing, and Bi's in Bi₂Se₃ by over half."], "caution": "Some of these results are doubtful; see the notes after them.", "values": {"sites": {"La1": {"Vzz_1e21_V_per_m2": -39.7, "asymmetry": 0.18, "isotope": "139La", "quadrupole_coupling_size_MHz": 198, "highest_NQR_line_MHz": 42.2}, "La2": {"Vzz_1e21_V_per_m2": -13.6, "asymmetry": 0.67, "isotope": "139La", "quadrupole_coupling_size_MHz": 67.6, "highest_NQR_line_MHz": 13.8}, "Sn": {"Vzz_1e21_V_per_m2": 23.6, "asymmetry": 0.26}, "N": {"Vzz_1e21_V_per_m2": -1.0, "asymmetry": 0.9, "Vzz_axis": "towards a neighbouring La", "isotope": "14N", "quadrupole_coupling_size_MHz": 0.495, "highest_NQR_line_MHz": 0.482}}}, "structure": {"origin_choice": 2, "cell": {"a": 4.149, "b": 12.764, "c": 5.634}, "sites": [["La", "2a", 0.25, 0.25, 0.2093], ["La", "4e", 0.25, 0.0242, 0.753], ["Sn", "2b", 0.25, 0.75, 0.3239], ["N", "4e", 0.25, 0.0624, 0.1623]], "relaxed_in": "r²SCAN+rVV10", "starting_structure": "a calculated one from the Alexandria database"}, "ground_state": {"method": "r²SCAN+rVV10", "program": "dft", "energy_above_hull_meV_per_atom": 48, "magnetic_order": "none"}, "notes_on_the_results": {"notes": ["By Löwdin's projections, N's p orbital along the axis of Vzz holds 1.38 electrons, and the two across it 1.35 each on average. These counts move charge from anions to cations, so they compare only between sites with like neighbours, and to about 0.03 electron. In our tests an imbalance of under 0.2 electron followed the gradient poorly.", "At La1, La2 and Sn, a coarser mesh of k-points may change the gradient by up to a quarter, or by 0.04 × 10²¹ V/m² where it is small.", "Where the asymmetry is near 1, Vzz's sign and axis say little."]}, "run_times": {"this_property": ["r²SCAN+rVV10 single point with electric field gradients, 2 runs (12 atoms): 12 s (294 k-points) and 17 s (648 k-points) on 16 vCPUs (AMD EPYC).", "r²SCAN+rVV10 single point (12 atoms, 294 k-points): 17 s on 16 vCPUs (AMD EPYC).", "Together these used 12 vCPU-minutes."]}}